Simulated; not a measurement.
{"formula": "Tl2CdSnSe4", "space_group": "I-42m", "property": "relaxed structure and ground state", "method": {"name": "BLYP", "program": "dft", "in_general": "The crystal is relaxed with density functional theory in a plane-wave PAW code, using BLYP, a GGA functional, with spin. DFT starts from a learned potential's guess (PET-MAD or PET-OMat) where that lies near the starting structure, and from the starting structure too where the guess goes far. A few collinear magnetic orders are tried wherever a moment survives, and the relaxation keeps the starting symmetry unless such an order lowers it. All this is at 0 K, for perfectly ordered crystals, without zero-point energy, spin–orbit coupling, a Hubbard U or long-range dispersion forces.", "caveats": ["Spin–orbit coupling, which is left out, may narrow or close this gap. In our tests on 202 insulators with thallium, pooled over methods from PBE and r²SCAN to hybrids and G₀W₀, it took 0.15 eV off the gap in the median, and up to 1.0."]}, "values": {"volume_Å3_per_atom": 33.4, "density_g_per_cm3": 5.94, "formation_energy_eV_per_atom": -0.469, "band_gap_eV": 1.0, "least_direct_gap_eV": 1.0, "magnetic_order": "none"}, "structure": {"cell": {"a": 8.618, "c": 7.196}, "sites": [["Tl", "4c", 0, 0.5, 0], ["Cd", "2a", 0, 0, 0], ["Sn", "2b", 0, 0, 0.5], ["Se", "8i", 0.1645, 0.1645, 0.2672]], "relaxed_in": "BLYP", "starting_structure": "a calculated one, made by putting other elements into a structure from the Materials Project or the Crystallography Open Database and relaxing it with the learned potential PET-OMat", "before_relaxation": {"space_group": "I-42m", "cell": {"a": 8.253, "c": 7.038}, "sites": [["Tl", "4c", 0, 0.5, 0], ["Cd", "2a", 0, 0, 0], ["Sn", "2b", 0, 0, 0.5], ["Se", "8i", 0.1704, 0.1704, 0.2661]]}}, "notes_on_the_results": {"notes": ["Relaxed Tl₂CdSnSe₄: space group I-42m, 8 atoms in the primitive cell, 33.40 Å³ per atom, 5.94 g/cm³", "Neighbours: Tl has 2 Tl at 3.60 Å (180° apart). Cd has 4 Se at 2.78 Å [CdSe₄ tetrahedron, angles 92 to 119°]. Sn has 4 Se at 2.61 Å [SnSe₄ tetrahedron, angles 100 to 114°]. Se has 1 Sn at 2.61 Å and 1 Cd at 2.78 Å (Sn–Se–Cd 84°). The shortest Cd–Sn distance is 3.60 Å.", "The strongest bonds, judged by their lengths, form chains, and the shortest contact between those is Tl–Se at 3.63 Å.", "Formation energy: −0.469 eV per atom, from hcp Tl (space group P6_3/mmc), hcp Cd (space group P6_3/mmc), grey Sn (space group Fd-3m) and trigonal Se (space group P3_121).", "Magnetism: no moments survive from a start with parallel spins.", "Band gap (BLYP): 1.00 eV, direct, at the zone-boundary point k = (1, 0, 0). Spin–orbit coupling, which is left out, may narrow or close this gap. In our tests on 202 insulators with thallium, pooled over methods from PBE and r²SCAN to hybrids and G₀W₀, it took 0.15 eV off the gap in the median, and up to 1.0. Here k is in the reciprocal axes of the conventional cell."]}, "run_times": {"this_calculation": ["The learned potential PET-MAD, first guess at the structure, which DFT may not use (8 atoms): 13 s on 4 vCPUs (AMD EPYC).", "BLYP single point (8 atoms, 45 k-points, spin-polarised): 14 s on 4 vCPUs (AMD EPYC).", "BLYP relaxation, 2 runs (8 atoms): 16 s (45 k-points, 6 steps) and 37 s (144 k-points, 4 steps) on 4 vCPUs.", "BLYP single point with band energies, 2 runs (8 atoms, 5×5×5 k-mesh): 9 s (bands at 3 k-points) and 19 s (bands at 59 k-points) on 4 vCPUs (AMD EPYC).", "Together these used 7.2 vCPU-minutes."]}}